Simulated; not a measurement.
{"formula": "La3Si3Cl2", "space_group": "C2/m", "property": "Seebeck coefficient against doping and temperature", "of": {"carriers": "electrons"}, "method": {"name": "Boltzmann equation at a constant relaxation time, on HSE06's bands with spin–orbit coupling, as our own script fitted them to its levels and r²SCAN's", "program": "The DFT code and BoltzTraP2 26.3.1", "known_error": "In our tests on five undoped semimetals at 300 K, it had the wrong sign in two, and missed the measured coefficients by 8 to 79 μV/K, while it gave another, Fe₂VAl, a false gap of about 1 eV. In later tests with the DFT code on ScAs and WSi₂, whose bands overlap by over 1 eV, it had the right signs, and missed their small coefficients by up to 7 μV/K. Our only test on a doped crystal whose bands overlap by over 0.1 eV in r²SCAN was Cu₃SbSe₄, which is really a semiconductor, and there it missed measured coefficients by up to 370 μV/K. Our checks add no k-points between the lines that a note describes, so a value can occasionally be off by several times what they show, above all where many bands cross near an edge, as in a supercell."}, "notes": ["Each mass is that of one parabolic band with as many electrons and the same conductivity or Seebeck coefficient. Those are of the electrons alone, and count the undoped crystal's own among them. The Seebeck mass is null where no such band was found.", "While one sign of carrier conducts, the coefficient depends on how the relaxation time changes with energy, and not on its length. The second set of values has scattering in proportion to the density of states, which in doped crystals missed measurements by more, nearly always falling short, and sometimes had the wrong sign. Among undoped semimetals it had the measured sign in CoSi, NbP, NbAs, TaAs and ScAs, but on r²SCAN's bands not in Fe₂VAl.", "Doping only moves the Fermi level in the static crystal's bands, which is crude at 10²¹ per cm³. Phonon drag and polarons are left out, and whether the crystal can be so doped or so heated isn't calculated."], "caution": "Some of these results are doubtful; see the notes after them.", "structure": {"cell": {"a": 18.078, "b": 4.248, "c": 10.621, "beta": 97.96}, "sites": [["La", "4i", 0.0359, 0, 0.3305], ["La", "4i", 0.1167, 0, 0.9908], ["La", "4i", 0.1806, 0, 0.6483], ["Si", "4i", 0.4116, 0, 0.2229], ["Si", "4i", 0.4356, 0, 0.4491], ["Si", "4i", 0.4814, 0, 0.8886], ["Cl", "4i", 0.2032, 0, 0.3724], ["Cl", "4i", 0.2735, 0, 0.892]], "relaxed_in": "r²SCAN+rVV10", "starting_structure": "a calculated one from the Materials Project"}, "values": {"net_doping_per_cm3": [1e+18, 1e+19, 1e+20, 1e+21], "seebeck_coefficient_microvolt_per_K": {"300 K": [-2, -2, -2, -3], "600 K": [-10, -10, -9, -10], "900 K": [-19, -19, -19, -18]}, "seebeck_coefficient_with_scattering_by_density_of_states_microvolt_per_K": {"300 K": [-20, -20, -19, -15], "600 K": [-31, -31, -30, -18], "900 K": [-32, -32, -31, -19]}, "seebeck_coefficient_by_axis_microvolt_per_K": {"best conducting": {"300 K": [-10, -10, -10, -6], "600 K": [-20, -20, -20, -13], "900 K": [-29, -29, -28, -19]}, "second": {"300 K": [31, 31, 30, 8], "600 K": [31, 31, 31, -4], "900 K": [15, 15, 14, -19]}, "third": {"300 K": [null, null, null, null], "600 K": [null, null, null, null], "900 K": [null, null, null, null]}}, "conductivity_over_relaxation_time_1e18_per_ohm_m_s": {"300 K": [87, 87, 87, 91], "600 K": [87, 87, 87, 93], "900 K": [86, 86, 87, 94]}, "conductivity_over_relaxation_time_by_axis_1e18_per_ohm_m_s": {"best conducting": {"300 K": [200, 200, 210, 230], "600 K": [200, 200, 210, 230], "900 K": [200, 200, 200, 230]}, "second": {"300 K": [47, 47, 45, 34], "600 K": [48, 48, 47, 39], "900 K": [49, 49, 48, 46]}, "third": {"300 K": [null, null, null, null], "600 K": [null, null, null, null], "900 K": [null, null, null, null]}}, "undoped_seebeck_coefficient_microvolt_per_K": {"300 K": -2, "600 K": -10, "900 K": -19}, "undoped_seebeck_coefficient_with_scattering_by_density_of_states_microvolt_per_K": {"300 K": -20, "600 K": -31, "900 K": -32}, "undoped_seebeck_coefficient_by_axis_microvolt_per_K": {"best conducting": {"300 K": -10, "600 K": -20, "900 K": -29}, "second": {"300 K": 31, "600 K": 31, "900 K": 15}, "third": {"300 K": null, "600 K": null, "900 K": null}}, "undoped_conductivity_over_relaxation_time_1e18_per_ohm_m_s": {"300 K": 87, "600 K": 87, "900 K": 86}, "undoped_conductivity_over_relaxation_time_by_axis_1e18_per_ohm_m_s": {"best conducting": {"300 K": 200, "600 K": 200, "900 K": 200}, "second": {"300 K": 47, "600 K": 48, "900 K": 49}, "third": {"300 K": null, "600 K": null, "900 K": null}}, "undoped_carriers_of_each_sign_per_cm3": {"300 K": 2.7e+21, "600 K": 2.7e+21, "900 K": 2.7e+21}, "fermi_level_above_the_conduction_band_bottom_eV": {"300 K": [0.46, 0.46, 0.47, 0.57], "600 K": [0.46, 0.46, 0.47, 0.58], "900 K": [0.47, 0.47, 0.48, 0.58]}, "conductivity_mass_in_electron_masses": {"300 K": [1.3, 1.3, 1.3, 1.5], "600 K": [1.3, 1.3, 1.3, 1.5], "900 K": [1.3, 1.3, 1.3, 1.4]}, "seebeck_mass_in_electron_masses": {"300 K": [null, null, null, 0.41], "600 K": [0.47, 0.47, 0.46, 0.6], "900 K": [0.64, 0.64, 0.63, 0.67]}, "highest_power_factor_over_relaxation_time_1e10_W_per_m_K2_s": {"300 K": null, "600 K": 0.96, "900 K": 3.2}, "doping_at_that_power_factor_per_cm3": {"300 K": null, "600 K": 1e+21, "900 K": 1e+17}, "seebeck_coefficient_at_that_power_factor_microvolt_per_K": {"300 K": null, "600 K": -10, "900 K": -19}, "overlap_of_these_bands_eV": 1.42}, "ground_state": {"method": "r²SCAN+rVV10", "program": "dft", "energy_above_hull_meV_per_atom": 0, "magnetic_order": "none"}, "notes_on_the_results": {"notes": ["The bands are r²SCAN's, corrected by a fit to HSE06's own levels at 36 k-points. Near the edges the fit misses a point that is left out of it by about 8 meV, on average.", "The bands have an overlap of 1.42 eV, against an overlap of 1.20 eV in r²SCAN with spin–orbit coupling. A narrow gap or an overlap can change much with the method, and these results with it. HSE06 was made self-consistent on a thin k-mesh, which can widen a narrow gap by about 0.05 eV. HSE06 places f bands only roughly, so these results would be unreliable if the narrow f bands of La lay near a band edge, which this calculation doesn't tell.", "Within 0.3 eV of their bottom, the conduction bands have minima at a point near k = (0.27, 0, 0.11) (2 valleys), at a point near k = (0.73, 0, 0.08) (2 valleys, 0.01 eV higher), at a point near k = (0.31, 0, −0.17) (2 valleys, 0.02 eV higher), at the zone-boundary point k = (1, 0, −0.5) (one valley, 0.03 eV higher) and further off at other points. Here k is in the reciprocal axes of the conventional cell. Valleys with a barrier of under 15 meV between them count as one. Where two bands cross, the interpolation can make the crossing look like a valley.", "The sums count the calculated bands' states within 1.2 eV of the band edges, with BoltzTraP2's limit on the Fermi function's argument (fd._FD_XMAX) set to 60. For the second set, our script finds the mean squared velocity at each energy in bins of 0.005 meV, on up to eight randomly shifted k-meshes.", "BoltzTraP2 interpolated the bands from 4,063 k-points that symmetry leaves distinct, and misses further points in and around the overlap by about 2 meV. The crystal's lattice planes lie up to 10.5 Å apart, so each k-point near a band edge was put on a line of 16 across the zone, at right angles to those planes. As a check, the sums were repeated with lines of half as many, and with a Fourier series that is smoother from one line to the next, and on a coarser mesh of the interpolated bands, each time with other random shifts. That changes the given tables of Seebeck coefficients and conductivities by 5% or less, with a coefficient's size taken as at least 86 μV/K and at most 500. Any that it changes by over 5%, or doesn't give, is null, as is an axis's coefficient wherever its conductivity is. So is any mass or power factor that rests on one, or itself changes by over 10%, or whose best doping isn't settled.", "If the real crystal has a gap, even HSE06 may leave it too narrow or closed, since the structure was relaxed without one, which can move the bonds that set it.", "The undoped crystal's own electrons and holes change the coefficient by 10 μV/K or more up to 10²¹ per cm³ at 300 K, up to 10²¹ at 600 K and up to 10²¹ at 900 K, and the second set's often at heavier doping and lower temperature too. Those values hang on the overlap, and on giving electrons and holes the same relaxation time.", "The undoped values hang on the overlap, and the coefficient above all on the assumption that electrons and holes have the same relaxation time.", "The values without an axis are for grains of all orientations side by side. In so low a symmetry the axes are the conductivity's principal ones, which are found anew at each doping and temperature. It can conduct under 5% as well along the third as it does at best, so the coefficient there is of little use, and a few carriers of the other sign can set it.", "The highest power factor is sought among the dopings of 10¹⁷ to 10²¹ per cm³ that give the coefficient the carriers' own sign, and leave the Fermi level within 0.5 eV of the overlap. At 600 and 900 K it is still rising at one of those limits. At 600 and 900 K its coefficient is under 100 μV/K in size, so the carriers' own conduction of heat would leave a poor thermoelectric."]}, "run_times": {"this_property": ["r²SCAN single point (16 atoms, 24 k-points): 10 s on 4 vCPUs (Intel Xeon).", "r²SCAN single point (16 atoms, 240 k-points): 11 s on 16 vCPUs (AMD EPYC).", "r²SCAN single point with band energies (16 atoms, 120 k-points, bands at 168 k-points): 22 s on 16 vCPUs (AMD EPYC).", "r²SCAN+SOC single point with band energies, 14 runs (16 atoms, 144 k-points): from 42 s (bands at 8 k-points) to 2.4 min (bands at 35 k-points) on 16 vCPUs, summing to 18 min.", "Gaussian-process model of a hybrid's correction to the bands, 3 runs: 2 to 3 s each on 4 vCPUs (AMD EPYC), summing to 8 s.", "HSE06+SOC single point with band energies, 2 runs (16 atoms, 10 k-points, light settings): 2.4 min (bands at 12 k-points) and 3.4 min (bands at 18 k-points) on 16 vCPUs (AMD EPYC).", "r²SCAN+SOC single point with band energies, 32 runs (16 atoms, 144 k-points): from 1.7 min to 6.1 min (both of those: bands at 103 k-points) on 16 vCPUs (Intel Xeon), summing to 84 min.", "BoltzTraP2, band interpolation and Boltzmann transport, 2 runs (16 atoms, 23 bands, 4,063 irreducible k-points): 4.8 to 5.5 min each on 16 vCPUs.", "BoltzTraP2, band interpolation and Boltzmann transport, 2 runs (16 atoms, 23 bands): 2.2 min (4,063 irreducible k-points) and 3.0 min (2,773 irreducible k-points) on 4 vCPUs (AMD EPYC).", "BoltzTraP2, band interpolation and search for valleys (16 atoms, 23 bands, 770 irreducible k-points): 32 s on 4 vCPUs (AMD EPYC).", "Together these used 32 vCPU-hours."]}}